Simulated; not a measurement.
{"material": "amorphous Si₇₇Mg₂₃ oxide", "nominal_atomic_percent": {"Mg": 8.3, "O": 63.9, "Si": 27.8}, "how_its_cells_were_made": "The learned potential PET-MAD-S 1.6 cooled 6 melts of about 101 atoms (starting temperature 3800 to 4500 K) at 83 to 99 K/ps, with its pressure corrected to DFT's, to 45% of their starting temperature, and then to 300 K in a few ps. VASP, in r²SCAN+rVV10 without spin, then relaxed each glass's atoms and volume at 0 K. Springs kept the hot anions from pairing. So fast a quench leaves more disorder than a real glass has, and the composition may really crystallise or unmix.", "cell": "Number 3 of 6. One cell's values scatter about the glass's.", "atoms_in_the_cell": {"Mg": 8, "O": 64, "Si": 28}, "structure": {"method": "A learned potential's quench, last relaxed in r²SCAN+rVV10 by our DFT code.", "cubic_cell_side_angstrom": 11.431, "positions_angstrom": {"Mg": [[9.37, 0.48, 6.55], [7.22, 2.17, 5.95], [4.58, 2.97, 5.0], [0.75, 11.27, 6.95], [5.19, 2.98, 10.3], [2.82, 4.82, 2.76], [1.2, 2.29, 1.21], [2.72, 1.38, 9.64]], "O": [[6.76, 4.83, 2.48], [0.99, 1.48, 10.91], [10.54, 2.9, 1.36], [10.55, 11.0, 10.11], [9.23, 5.62, 7.24], [1.18, 5.53, 4.32], [3.81, 6.24, 2.12], [5.65, 1.11, 1.66], [6.97, 9.48, 4.27], [7.15, 10.44, 1.88], [8.78, 2.34, 7.19], [10.81, 1.71, 8.69], [3.99, 1.69, 11.07], [10.39, 10.51, 7.48], [1.85, 4.86, 6.92], [2.63, 8.6, 1.66], [2.2, 6.6, 0.06], [1.41, 0.22, 8.77], [4.79, 9.57, 2.88], [7.34, 8.21, 10.93], [2.82, 6.83, 8.3], [7.18, 7.35, 8.48], [6.49, 3.41, 0.15], [9.23, 8.89, 9.26], [4.13, 0.29, 7.8], [9.21, 6.44, 9.78], [5.02, 10.72, 5.59], [7.58, 0.21, 5.75], [2.48, 10.82, 3.15], [7.79, 4.68, 5.11], [6.16, 1.55, 8.98], [6.65, 7.93, 2.02], [8.5, 2.16, 9.84], [11.31, 5.12, 11.39], [7.01, 0.2, 10.99], [10.02, 6.0, 4.83], [1.89, 4.75, 9.72], [10.81, 5.22, 2.49], [3.5, 1.52, 4.64], [8.77, 4.77, 0.75], [6.48, 5.96, 0.18], [3.75, 10.84, 0.87], [1.11, 1.69, 3.43], [5.46, 2.43, 6.64], [2.31, 10.89, 5.97], [4.68, 7.84, 0.2], [10.08, 1.23, 3.4], [2.89, 6.96, 5.74], [5.21, 7.1, 6.89], [3.92, 2.71, 8.75], [8.71, 3.34, 3.11], [8.34, 1.31, 1.44], [6.8, 9.34, 6.86], [3.41, 4.5, 4.68], [10.03, 4.07, 9.04], [8.27, 11.27, 8.69], [0.13, 6.18, 8.44], [3.67, 9.13, 7.28], [11.02, 3.48, 4.57], [11.14, 1.05, 5.75], [7.69, 7.13, 5.86], [3.06, 1.66, 2.03], [1.98, 4.11, 1.04], [6.37, 2.81, 4.23]], "Si": [[7.5, 0.91, 9.64], [9.37, 2.15, 2.29], [6.6, 10.36, 5.6], [7.03, 0.43, 1.15], [6.7, 7.73, 7.0], [3.39, 9.91, 2.16], [1.53, 5.15, 11.29], [10.31, 4.56, 1.1], [9.65, 10.37, 8.89], [8.21, 7.72, 9.66], [7.33, 3.96, 3.7], [7.12, 4.66, 0.88], [3.36, 7.27, 1.03], [3.73, 10.63, 6.59], [11.06, 5.04, 4.08], [9.49, 2.63, 8.62], [6.38, 9.34, 2.78], [4.16, 0.97, 1.02], [11.22, 1.87, 4.4], [2.6, 0.96, 3.51], [10.03, 5.63, 8.65], [4.87, 1.73, 7.92], [1.68, 5.65, 8.36], [3.65, 7.55, 7.07], [2.37, 5.44, 5.48], [0.21, 0.73, 9.71], [8.69, 5.87, 5.76], [6.25, 7.51, 0.49]]}}, "density": {"method": "The volume that VASP's r²SCAN+rVV10 gave after the learned potential's quench.", "known_error": "It was 4% from the measured density (root mean square) in 45 oxide glasses and dense films.", "g_per_cm3": 2.23}, "thermal_conductivity": {"method": "Calculated by the harmonic theory of Allen and Feldman, in r²SCAN+rVV10 without spin, by our plane-wave PAW DFT code. That relaxed the cell's atoms again at its volume, to 0.003 eV/Å, and found its force constants by perturbation theory, at 500 eV and Γ. They were interpolated to 4×4×4 wavevectors, with the long-ranged forces of the Born charges. A mode's diffusivity sums its couplings to the others by the heat flux, and we gave that sum's delta function a Gaussian's standard deviation of 1.5 meV, which is four spacings of the lower half of the modes. The modes have Bose–Einstein statistics, and the structure is frozen at every temperature. Anharmonicity, the long free paths of sound waves, any electrons' heat and a film's interfaces are left out.", "known_error": "It usually reads low, and it failed its check on films. For about 55 bulk oxide glasses at room temperature, it gave a median 0.8 of the measured value, and 0.65 to 1.1 for eight in ten. About a quarter of those were measured as diffusivities, which we multiplied by our own heat capacities. For 19 oxide and nitride films the median was 0.8 too, but that range was 0.5 to 1.6, and it predicted the changes between one laboratory's films no better than assuming none. In–Zn and In–Ga–Zn oxides read 0.45 to 0.75, and no oxide of Hf or Zr could be checked. Other temperatures are nearly unchecked, and the cold values can be much lower still, as Si₃N₄'s was at 100 K.", "at_300_k_w_per_m_k": 0.872, "along_x_y_and_z_at_300_k_w_per_m_k": [0.978, 0.806, 0.833], "by_temperature_w_per_m_k": {"100 K": 0.437, "150 K": 0.607, "200 K": 0.725, "250 K": 0.81, "300 K": 0.872, "400 K": 0.957, "500 K": 1.01, "600 K": 1.04}}, "dielectric_response": {"method": "Perturbation theory in r²SCAN+rVV10 by our DFT code, on a shifted 2×2×2 mesh, with the ions' part from the harmonic modes at Γ. One soft mode can dominate that part in a cell.", "known_error": "These weren't themselves checked against measurements. In 356 oxide cells both constants were a median 2% above those of a method in VASP, whose static constant erred by about 25% against measured oxides. That one was 1.6 to 1.8 times too high for five of nine films with much La or Zr, and only 0.4 to 0.6 of the four highest measured constants, those of Nb₂O₅, SrTa₂O₆, LaLuO₃ and a bismuth borate.", "electronic_dielectric_constant": 2.17, "static_dielectric_constant": 4.37, "mean_born_charges_e": {"Mg": 1.92, "O": -1.61, "Si": 3.13}}, "run_times": ["r²SCAN+rVV10 relaxation, perturbation theory with a field and Allen–Feldman sums in our DFT code (100 atoms): 435 s on 16 vCPUs (AMD EPYC)."]}